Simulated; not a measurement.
{"material": "amorphous Hf₀.₈Zr₀.₂O₁.₂₂N₀.₅₂ on GaN", "family": "amorphous insulators on GaN and silicon carbide", "design": {"channel": "GaN", "host": "Hf", "guest": "Zr", "share": 0.2, "nitrogen": 0.3}, "what": "one periodic stack of amorphous Hf₀.₈Zr₀.₂O₁.₂₂N₀.₅₂ and GaN(0001), with two interfaces", "formula": "Ga120Hf32Zr8H18N144O53", "method": "Quenched from the melt with the learned potential PET-MAD, and partly relaxed in r²SCAN with the channel's inner planes held. The barriers use this stack's line-up, HSE06 edges for the channel, and dielectric-dependent PBE0 edges for the vibrating glass. The channel is two mirrored halves, whose backs are capped with hydrogen and face each other across a gap.", "check_against_measurements": {"summary": "Barriers for holes were compared with 18 photoemission values from three groups, mostly of simple oxides on GaN. A change of insulator within one group's values was 0.63 eV off, against 1.03 eV for predicting no change, but among the metal oxides alone it was hardly better than predicting no change. Barriers for electrons failed the same check (1.6 eV off, no better than no change), and oxynitrides, the interface's own dipole and the other properties are unchecked.", "properties": {"barrier for holes": {"bar": "missed, with an error in a change of 0.63 eV, where 0.5 was allowed and predicting no change gives 1.03", "least_change_taken_as_resolved": "0.65 eV"}}, "failed": {"barrier for electrons": "an error in a change of 1.63 eV, against a bar of 0.50 and 1.60 for predicting no change"}}, "known_limit": "Against 12 measured cases on GaN and SiC, ten of this method's conduction edges were within about 0.8 eV, as often high as low. MgO's was about 3 eV too low, and that of an oxide of Al and Ti 1.5 eV too high. So a change in the barrier for electrons between insulators was no better than predicting none.", "caveats": ["By our own rule, a cell is partly crystallised if its cations' strongest Bragg peak is over half a perfect crystal's. Glassy ones have 0.15 to 0.4 of it, and some lie between.", "The hybrid's gaps of these glasses can miss those of real films by about 2 eV either way. Silica's is 9.9 eV against a measured 8.9 (Afanas'ev and Stesmans, 2000), and MgO's barriers on GaN are 2.3 eV for holes and 0.1 for electrons, against a measured 1.2 and 2.8 (Supardan and colleagues, 2019)."], "against_photoemission": "This very pair wasn't compared. In the check's HfO₂ on GaN, the barrier for holes is 0.31 eV above the median of 2 series of measurements (whose values span 1.3 eV). Nitrogen moves the valence edge, and this design may miss by another amount.", "quench_ps": 13.8, "partly_crystallised": false, "strongest_bragg_peak_of_the_cations": 0.294, "barriers_ev": {"electrons": 0.922, "holes": 0.244}, "r2scan_gap_at_one_k_point_ev": 2.334, "largest_force_left_ev_angstrom": 0.089, "structure_from_learned_potential": {"lattice_angstrom": [[9.567, 5.524, 0.0], [-9.567, 5.524, 0.0], [0.0, 0.0, 44.851]], "sites_fractional": [["Ga", 0.9878, 0.4952, 0.6274], ["Ga", 0.1614, 0.83, 0.6229], ["Ga", 0.9976, 0.9979, 0.6237], ["Ga", 0.1626, 0.3349, 0.6237], ["Ga", 0.3292, 0.6642, 0.6255], ["Ga", 0.3303, 0.1659, 0.6234], ["Ga", 0.4956, 0.4989, 0.6284], ["Ga", 0.6643, 0.8315, 0.6267], ["Ga", 0.4986, 0.9975, 0.6252], ["Ga", 0.6616, 0.3337, 0.627], ["Ga", 0.832, 0.6688, 0.6245], ["Ga", 0.8282, 0.1636, 0.6235], ["N", 0.1606, 0.6609, 0.6117], ["N", 0.3314, 0.9977, 0.611], ["N", 0.1652, 0.1684, 0.6106], ["N", 0.3315, 0.5003, 0.6114], ["N", 0.4958, 0.8307, 0.6115], ["N", 0.4977, 0.3342, 0.6117], ["N", 0.6612, 0.6639, 0.6122], ["N", 0.8284, 0.9968, 0.6105], ["N", 0.6616, 0.1673, 0.6118], ["N", 0.8253, 0.4977, 0.6112], ["N", 0.9983, 0.8326, 0.6095], ["N", 0.9943, 0.3334, 0.611], ["Ga", 0.1658, 0.6649, 0.5679], ["Ga", 0.3336, 0.9997, 0.5673], ["Ga", 0.1665, 0.167, 0.5671], ["Ga", 0.3341, 0.5003, 0.5678], ["Ga", 0.4996, 0.8326, 0.5679], ["Ga", 0.5007, 0.3346, 0.5681], ["Ga", 0.6656, 0.6662, 0.5684], ["Ga", 0.8322, 0.9991, 0.5674], ["Ga", 0.6656, 0.1672, 0.5677], ["Ga", 0.8322, 0.4993, 0.5679], ["Ga", 0.9997, 0.833, 0.5667], ["Ga", 0.9992, 0.3341, 0.5675], ["N", 0.0, 0.5, 0.5534], ["N", 0.1667, 0.8333, 0.5534], ["N", 0.0, 0.0, 0.5534], ["N", 0.1667, 0.3333, 0.5534], ["N", 0.3333, 0.6667, 0.5534], ["N", 0.3333, 0.1667, 0.5534], ["N", 0.5, 0.5, 0.5534], ["N", 0.6667, 0.8333, 0.5534], ["N", 0.5, 0.0, 0.5534], ["N", 0.6667, 0.3333, 0.5534], ["N", 0.8333, 0.6667, 0.5534], ["N", 0.8333, 0.1667, 0.5534], ["Ga", 0.0, 0.5, 0.5098], ["Ga", 0.1667, 0.8333, 0.5098], ["Ga", 0.0, 0.0, 0.5098], ["Ga", 0.1667, 0.3333, 0.5098], ["Ga", 0.3333, 0.6667, 0.5098], ["Ga", 0.3333, 0.1667, 0.5098], ["Ga", 0.5, 0.5, 0.5098], ["Ga", 0.6667, 0.8333, 0.5098], ["Ga", 0.5, 0.0, 0.5098], ["Ga", 0.6667, 0.3333, 0.5098], ["Ga", 0.8333, 0.6667, 0.5098], ["Ga", 0.8333, 0.1667, 0.5098], ["N", 0.1667, 0.6667, 0.4955], ["N", 0.3333, 1.0, 0.4955], ["N", 0.1667, 0.1667, 0.4955], ["N", 0.3333, 0.5, 0.4955], ["N", 0.5, 0.8333, 0.4955], ["N", 0.5, 0.3333, 0.4955], ["N", 0.6667, 0.6667, 0.4955], ["N", 0.8333, 1.0, 0.4955], ["N", 0.6667, 0.1667, 0.4955], ["N", 0.8333, 0.5, 0.4955], ["N", 0.0, 0.8333, 0.4955], ["N", 1.0, 0.3333, 0.4955], ["Ga", 0.1667, 0.6667, 0.4519], ["Ga", 0.3333, 1.0, 0.4519], ["Ga", 0.1667, 0.1667, 0.4519], ["Ga", 0.3333, 0.5, 0.4519], ["Ga", 0.5, 0.8333, 0.4519], ["Ga", 0.5, 0.3333, 0.4519], ["Ga", 0.6667, 0.6667, 0.4519], ["Ga", 0.8333, 1.0, 0.4519], ["Ga", 0.6667, 0.1667, 0.4519], ["Ga", 0.8333, 0.5, 0.4519], ["Ga", 0.0, 0.8333, 0.4519], ["Ga", 1.0, 0.3333, 0.4519], ["N", 0.0, 0.5, 0.4376], ["N", 0.1667, 0.8333, 0.4376], ["N", 0.0, 0.0, 0.4376], ["N", 0.1667, 0.3333, 0.4376], ["N", 0.3333, 0.6667, 0.4376], ["N", 0.3333, 0.1667, 0.4376], ["N", 0.5, 0.5, 0.4376], ["N", 0.6667, 0.8333, 0.4376], ["N", 0.5, 0.0, 0.4376], ["N", 0.6667, 0.3333, 0.4376], ["N", 0.8333, 0.6667, 0.4376], ["N", 0.8333, 0.1667, 0.4376], ["Ga", 0.0, 0.5, 0.3939], ["Ga", 0.1667, 0.8333, 0.3939], ["Ga", 0.0, 0.0, 0.3939], ["Ga", 0.1667, 0.3333, 0.3939], ["Ga", 0.3333, 0.6667, 0.3939], ["Ga", 0.3333, 0.1667, 0.3939], ["Ga", 0.5, 0.5, 0.3939], ["Ga", 0.6667, 0.8333, 0.3939], ["Ga", 0.5, 0.0, 0.3939], ["Ga", 0.6667, 0.3333, 0.3939], ["Ga", 0.8333, 0.6667, 0.3939], ["Ga", 0.8333, 0.1667, 0.3939], ["N", 0.1667, 0.6667, 0.3797], ["N", 0.3333, 1.0, 0.3797], ["N", 0.1667, 0.1667, 0.3797], ["N", 0.3333, 0.5, 0.3797], ["N", 0.5, 0.8333, 0.3797], ["N", 0.5, 0.3333, 0.3797], ["N", 0.6667, 0.6667, 0.3797], ["N", 0.8333, 1.0, 0.3797], ["N", 0.6667, 0.1667, 0.3797], ["N", 0.8333, 0.5, 0.3797], ["N", 0.0, 0.8333, 0.3797], ["N", 1.0, 0.3333, 0.3797], ["H", 0.3333, 1.0, 0.3569], ["H", 0.1667, 0.1667, 0.3569], ["H", 0.3333, 0.5, 0.3569], ["H", 0.5, 0.8333, 0.3569], ["H", 0.6667, 0.6667, 0.3569], ["H", 0.6667, 0.1667, 0.3569], ["H", 0.8333, 0.5, 0.3569], ["H", 0.0, 0.8333, 0.3569], ["H", 1.0, 0.3333, 0.3569], ["Ga", 0.0003, 0.4994, 0.9998], ["Ga", 0.1651, 0.8305, 0.9997], ["Ga", 0.9981, 0.9964, 0.0002], ["Ga", 0.1664, 0.3353, 0.0006], ["Ga", 0.3336, 0.6683, 0.0001], ["Ga", 0.3311, 0.1669, 0.0079], ["Ga", 0.4995, 0.5008, 0.001], ["Ga", 0.6671, 0.8327, 0.0001], ["Ga", 0.5043, 0.0011, 0.9984], ["Ga", 0.6709, 0.3358, 0.9967], ["Ga", 0.8316, 0.6654, 0.001], ["Ga", 0.8393, 0.1644, 0.9973], ["N", 0.1669, 0.6667, 0.0142], ["N", 0.3348, 0.9994, 0.0129], ["N", 0.1647, 0.1661, 0.0157], ["N", 0.3348, 0.5028, 0.0148], ["N", 0.4991, 0.8348, 0.014], ["N", 0.5023, 0.333, 0.0136], ["N", 0.6654, 0.6661, 0.0147], ["N", 0.8336, 0.999, 0.0146], ["N", 0.6699, 0.1682, 0.0123], ["N", 0.8318, 0.4987, 0.0142], ["N", 0.0008, 0.8307, 0.0149], ["N", 0.9986, 0.3319, 0.0146], ["Ga", 0.1666, 0.6659, 0.0577], ["Ga", 0.3338, 0.9979, 0.0583], ["Ga", 0.1643, 0.1665, 0.0591], ["Ga", 0.3334, 0.5005, 0.058], ["Ga", 0.5001, 0.8335, 0.0576], ["Ga", 0.5028, 0.3351, 0.0584], ["Ga", 0.667, 0.6674, 0.0581], ["Ga", 0.8332, 0.0004, 0.0577], ["Ga", 0.6682, 0.1673, 0.0566], ["Ga", 0.8333, 0.4996, 0.0576], ["Ga", 0.0, 0.8327, 0.058], ["Ga", 0.999, 0.3327, 0.0576], ["N", 0.0, 0.5, 0.0722], ["N", 0.1667, 0.8333, 0.0722], ["N", 0.0, 0.0, 0.0722], ["N", 0.1667, 0.3333, 0.0722], ["N", 0.3333, 0.6667, 0.0722], ["N", 0.3333, 0.1667, 0.0722], ["N", 0.5, 0.5, 0.0722], ["N", 0.6667, 0.8333, 0.0722], ["N", 0.5, 0.0, 0.0722], ["N", 0.6667, 0.3333, 0.0722], ["N", 0.8333, 0.6667, 0.0722], ["N", 0.8333, 0.1667, 0.0722], ["Ga", 0.0, 0.5, 0.1158], ["Ga", 0.1667, 0.8333, 0.1158], ["Ga", 0.0, 0.0, 0.1158], ["Ga", 0.1667, 0.3333, 0.1158], ["Ga", 0.3333, 0.6667, 0.1158], ["Ga", 0.3333, 0.1667, 0.1158], ["Ga", 0.5, 0.5, 0.1158], ["Ga", 0.6667, 0.8333, 0.1158], ["Ga", 0.5, 0.0, 0.1158], ["Ga", 0.6667, 0.3333, 0.1158], ["Ga", 0.8333, 0.6667, 0.1158], ["Ga", 0.8333, 0.1667, 0.1158], ["N", 0.1667, 0.6667, 0.1301], ["N", 0.3333, 1.0, 0.1301], ["N", 0.1667, 0.1667, 0.1301], ["N", 0.3333, 0.5, 0.1301], ["N", 0.5, 0.8333, 0.1301], ["N", 0.5, 0.3333, 0.1301], ["N", 0.6667, 0.6667, 0.1301], ["N", 0.8333, 1.0, 0.1301], ["N", 0.6667, 0.1667, 0.1301], ["N", 0.8333, 0.5, 0.1301], ["N", 0.0, 0.8333, 0.1301], ["N", 1.0, 0.3333, 0.1301], ["Ga", 0.1667, 0.6667, 0.1737], ["Ga", 0.3333, 1.0, 0.1737], ["Ga", 0.1667, 0.1667, 0.1737], ["Ga", 0.3333, 0.5, 0.1737], ["Ga", 0.5, 0.8333, 0.1737], ["Ga", 0.5, 0.3333, 0.1737], ["Ga", 0.6667, 0.6667, 0.1737], ["Ga", 0.8333, 1.0, 0.1737], ["Ga", 0.6667, 0.1667, 0.1737], ["Ga", 0.8333, 0.5, 0.1737], ["Ga", 0.0, 0.8333, 0.1737], ["Ga", 1.0, 0.3333, 0.1737], ["N", 0.0, 0.5, 0.188], ["N", 0.1667, 0.8333, 0.188], ["N", 0.0, 0.0, 0.188], ["N", 0.1667, 0.3333, 0.188], ["N", 0.3333, 0.6667, 0.188], ["N", 0.3333, 0.1667, 0.188], ["N", 0.5, 0.5, 0.188], ["N", 0.6667, 0.8333, 0.188], ["N", 0.5, 0.0, 0.188], ["N", 0.6667, 0.3333, 0.188], ["N", 0.8333, 0.6667, 0.188], ["N", 0.8333, 0.1667, 0.188], ["Ga", 0.0, 0.5, 0.2316], ["Ga", 0.1667, 0.8333, 0.2316], ["Ga", 0.0, 0.0, 0.2316], ["Ga", 0.1667, 0.3333, 0.2316], ["Ga", 0.3333, 0.6667, 0.2316], ["Ga", 0.3333, 0.1667, 0.2316], ["Ga", 0.5, 0.5, 0.2316], ["Ga", 0.6667, 0.8333, 0.2316], ["Ga", 0.5, 0.0, 0.2316], ["Ga", 0.6667, 0.3333, 0.2316], ["Ga", 0.8333, 0.6667, 0.2316], ["Ga", 0.8333, 0.1667, 0.2316], ["N", 0.1667, 0.6667, 0.2459], ["N", 0.3333, 1.0, 0.2459], ["N", 0.1667, 0.1667, 0.2459], ["N", 0.3333, 0.5, 0.2459], ["N", 0.5, 0.8333, 0.2459], ["N", 0.5, 0.3333, 0.2459], ["N", 0.6667, 0.6667, 0.2459], ["N", 0.8333, 1.0, 0.2459], ["N", 0.6667, 0.1667, 0.2459], ["N", 0.8333, 0.5, 0.2459], ["N", 0.0, 0.8333, 0.2459], ["N", 1.0, 0.3333, 0.2459], ["H", 0.3333, 1.0, 0.2686], ["H", 0.1667, 0.1667, 0.2686], ["H", 0.3333, 0.5, 0.2686], ["H", 0.5, 0.8333, 0.2686], ["H", 0.6667, 0.6667, 0.2686], ["H", 0.6667, 0.1667, 0.2686], ["H", 0.8333, 0.5, 0.2686], ["H", 0.0, 0.8333, 0.2686], ["H", 1.0, 0.3333, 0.2686], ["Hf", 0.9987, 0.8267, 0.9365], ["Hf", 0.0928, 0.7808, 0.7583], ["O", 0.7606, 0.9287, 0.8982], ["Hf", 0.1311, 0.646, 0.6896], ["N", 0.9613, 0.0144, 0.7234], ["N", 0.5828, 0.1847, 0.8373], ["N", 0.4915, 0.1728, 0.7766], ["N", 0.9065, 0.2585, 0.8413], ["Zr", 0.8128, 0.5318, 0.6957], ["Zr", 0.996, 0.1568, 0.6859], ["N", 0.2732, 0.2869, 0.7164], ["O", 0.0647, 0.9405, 0.7728], ["O", 0.2233, 0.2039, 0.7932], ["O", 0.6391, 0.8252, 0.667], ["O", 0.3282, 0.6668, 0.9579], ["O", 0.777, 0.7033, 0.7172], ["Hf", 0.6425, 0.8351, 0.8063], ["N", 0.5498, 0.66, 0.8391], ["O", 0.2352, 0.9843, 0.8282], ["N", 0.7932, 0.3636, 0.725], ["Hf", 0.0965, 0.4239, 0.8723], ["O", 0.5402, 0.5315, 0.7822], ["O", 0.0137, 0.7227, 0.8013], ["Zr", 0.0652, 0.1667, 0.934], ["Hf", 0.8511, 0.3337, 0.9358], ["O", 0.7687, 0.5228, 0.7845], ["O", 0.0243, 0.2166, 0.7613], ["O", 0.8018, 0.7833, 0.815], ["O", 0.0559, 0.5746, 0.7668], ["N", 0.7969, 0.5079, 0.8441], ["Hf", 0.4034, 0.3813, 0.8756], ["O", 0.1504, 0.5061, 0.7199], ["Hf", 0.4045, 0.1747, 0.8192], ["O", 0.3436, 0.1502, 0.665], ["Zr", 0.9634, 0.8544, 0.6973], ["Hf", 0.6994, 0.1811, 0.6972], ["O", 0.3488, 0.9897, 0.9075], ["N", 0.5169, 0.5719, 0.9033], ["O", 0.1236, 0.7629, 0.9019], ["N", 0.0072, 0.6887, 0.7171], ["O", 0.2887, 0.828, 0.7682], ["Hf", 0.4567, 0.3124, 0.6944], ["N", 0.4406, 0.6425, 0.7248], ["O", 0.9058, 0.436, 0.8945], ["N", 0.181, 0.3361, 0.9596], ["O", 0.0127, 0.0681, 0.8395], ["Zr", 0.5806, 0.7541, 0.8812], ["N", 0.85, 0.1581, 0.9539], ["Hf", 0.9395, 0.5151, 0.8091], ["O", 0.1681, 0.8294, 0.6653], ["Zr", 0.2809, 0.6278, 0.7602], ["O", 0.825, 0.6704, 0.9595], ["O", 0.8229, 0.1583, 0.6651], ["O", 0.9885, 0.2329, 0.8972], ["O", 0.4361, 0.701, 0.7912], ["Hf", 0.8136, 0.0263, 0.749], ["O", 0.5997, 0.4406, 0.7269], ["O", 0.5065, 0.0024, 0.9557], ["Hf", 0.2051, 0.9761, 0.8771], ["Hf", 0.3309, 0.4982, 0.9353], ["Hf", 0.377, 0.5079, 0.8117], ["O", 0.3269, 0.177, 0.8653], ["O", 0.8347, 0.6631, 0.9054], ["Zr", 0.0704, 0.2486, 0.8079], ["O", 0.4995, 0.4996, 0.9593], ["O", 0.6847, 0.9632, 0.8435], ["N", 0.998, 0.0002, 0.665], ["N", 0.6267, 0.9953, 0.7247], ["N", 0.1944, 0.4541, 0.7861], ["O", 0.8469, 0.6872, 0.6651], ["O", 0.6999, 0.82, 0.7622], ["O", 0.2609, 0.3196, 0.9078], ["O", 0.9884, 0.489, 0.9593], ["Hf", 0.323, 0.9869, 0.6894], ["O", 0.3188, 0.6557, 0.6687], ["Hf", 0.7014, 0.314, 0.8704], ["O", 0.4804, 0.3898, 0.8301], ["O", 0.585, 0.9793, 0.7869], ["Hf", 0.6795, 0.5713, 0.8195], ["Hf", 0.7208, 0.1495, 0.8133], ["O", 0.839, 0.0498, 0.7948], ["Hf", 0.5072, 0.823, 0.6953], ["N", 0.8294, 0.3169, 0.7838], ["Hf", 0.6719, 0.9863, 0.9336], ["Hf", 0.4712, 0.9994, 0.7541], ["Hf", 0.6058, 0.6303, 0.7421], ["Hf", 0.0215, 0.9039, 0.817], ["O", 0.1438, 0.3393, 0.6655], ["N", 0.6782, 0.1679, 0.9052], ["N", 0.2343, 0.3977, 0.8463], ["Hf", 0.6571, 0.5232, 0.9301], ["O", 0.1852, 0.976, 0.722], ["O", 0.0799, 0.0006, 0.9047], ["N", 0.5708, 0.3524, 0.8969], ["O", 0.0681, 0.5642, 0.8466], ["O", 0.3335, 0.8336, 0.7134], ["Zr", 0.5212, 0.1714, 0.925], ["Hf", 0.6662, 0.3495, 0.7601], ["Hf", 0.3046, 0.4706, 0.6945], ["O", 0.2244, 0.5675, 0.9046], ["O", 0.016, 0.82, 0.8574], ["Hf", 0.9538, 0.6313, 0.8754], ["O", 0.4798, 0.8302, 0.9055], ["N", 0.962, 0.5073, 0.6689], ["Hf", 0.1539, 0.1306, 0.7476], ["N", 0.0116, 0.9898, 0.9591], ["O", 0.5001, 0.992, 0.6679], ["N", 0.6722, 0.3441, 0.9535], ["O", 0.8814, 0.201, 0.7185], ["O", 0.4913, 0.1408, 0.7151], ["Hf", 0.8754, 0.0832, 0.8656], ["O", 0.1641, 0.8217, 0.9575], ["Hf", 0.2916, 0.7812, 0.9258], ["O", 0.6564, 0.8419, 0.9598], ["O", 0.6521, 0.3297, 0.6706], ["N", 0.459, 0.4652, 0.6699], ["Hf", 0.9694, 0.3718, 0.7477]]}, "structure_after_r2scan": {"lattice_angstrom": [[9.567, 5.524, 0.0], [-9.567, 5.524, 0.0], [0.0, 0.0, 44.851]], "sites_fractional": [["Ga", 0.9911, 0.4966, 0.6279], ["Ga", 0.1639, 0.8317, 0.6235], ["Ga", 0.0001, 0.9992, 0.6238], ["Ga", 0.1657, 0.3362, 0.6239], ["Ga", 0.3328, 0.6656, 0.6256], ["Ga", 0.3335, 0.167, 0.624], ["Ga", 0.4988, 0.4995, 0.6287], ["Ga", 0.6673, 0.8325, 0.6266], ["Ga", 0.5014, 0.9986, 0.6254], ["Ga", 0.6651, 0.3348, 0.6272], ["Ga", 0.8344, 0.6695, 0.6248], ["Ga", 0.831, 0.1645, 0.6236], ["N", 0.1639, 0.6631, 0.612], ["N", 0.3339, 0.9986, 0.6111], ["N", 0.1687, 0.1699, 0.6107], ["N", 0.3344, 0.5013, 0.6115], ["N", 0.4988, 0.832, 0.6115], ["N", 0.5006, 0.3346, 0.6118], ["N", 0.664, 0.6649, 0.6121], ["N", 0.8309, 0.9979, 0.6104], ["N", 0.6645, 0.1682, 0.6118], ["N", 0.8284, 0.4988, 0.6113], ["N", 0.0007, 0.8334, 0.6097], ["N", 0.9971, 0.3343, 0.6111], ["Ga", 0.166, 0.6653, 0.5681], ["Ga", 0.3337, 0.9998, 0.5675], ["Ga", 0.167, 0.1673, 0.5673], ["Ga", 0.3343, 0.5004, 0.5679], ["Ga", 0.4999, 0.8329, 0.568], ["Ga", 0.501, 0.3346, 0.5682], ["Ga", 0.6657, 0.6661, 0.5685], ["Ga", 0.8323, 0.9991, 0.5674], ["Ga", 0.666, 0.1675, 0.5679], ["Ga", 0.8326, 0.4996, 0.5681], ["Ga", 0.9997, 0.833, 0.5669], ["Ga", 0.9996, 0.3342, 0.5677], ["N", 0.0, 0.5, 0.5534], ["N", 0.1667, 0.8333, 0.5534], ["N", 0.0, 0.0, 0.5534], ["N", 0.1667, 0.3333, 0.5534], ["N", 0.3333, 0.6667, 0.5534], ["N", 0.3333, 0.1667, 0.5534], ["N", 0.5, 0.5, 0.5534], ["N", 0.6667, 0.8333, 0.5534], ["N", 0.5, 0.0, 0.5534], ["N", 0.6667, 0.3333, 0.5534], ["N", 0.8333, 0.6667, 0.5534], ["N", 0.8333, 0.1667, 0.5534], ["Ga", 0.0, 0.5, 0.5098], ["Ga", 0.1667, 0.8333, 0.5098], ["Ga", 0.0, 0.0, 0.5098], ["Ga", 0.1667, 0.3333, 0.5098], ["Ga", 0.3333, 0.6667, 0.5098], ["Ga", 0.3333, 0.1667, 0.5098], ["Ga", 0.5, 0.5, 0.5098], ["Ga", 0.6667, 0.8333, 0.5098], ["Ga", 0.5, 0.0, 0.5098], ["Ga", 0.6667, 0.3333, 0.5098], ["Ga", 0.8333, 0.6667, 0.5098], ["Ga", 0.8333, 0.1667, 0.5098], ["N", 0.1667, 0.6667, 0.4955], ["N", 0.3333, 1.0, 0.4955], ["N", 0.1667, 0.1667, 0.4955], ["N", 0.3333, 0.5, 0.4955], ["N", 0.5, 0.8333, 0.4955], ["N", 0.5, 0.3333, 0.4955], ["N", 0.6667, 0.6667, 0.4955], ["N", 0.8333, 1.0, 0.4955], ["N", 0.6667, 0.1667, 0.4955], ["N", 0.8333, 0.5, 0.4955], ["N", 0.0, 0.8333, 0.4955], ["N", 1.0, 0.3333, 0.4955], ["Ga", 0.1667, 0.6667, 0.4519], ["Ga", 0.3333, 1.0, 0.4519], ["Ga", 0.1667, 0.1667, 0.4519], ["Ga", 0.3333, 0.5, 0.4519], ["Ga", 0.5, 0.8333, 0.4519], ["Ga", 0.5, 0.3333, 0.4519], ["Ga", 0.6667, 0.6667, 0.4519], ["Ga", 0.8333, 1.0, 0.4519], ["Ga", 0.6667, 0.1667, 0.4519], ["Ga", 0.8333, 0.5, 0.4519], ["Ga", 0.0, 0.8333, 0.4519], ["Ga", 1.0, 0.3333, 0.4519], ["N", 0.0, 0.5, 0.4376], ["N", 0.1667, 0.8333, 0.4376], ["N", 0.0, 0.0, 0.4376], ["N", 0.1667, 0.3333, 0.4376], ["N", 0.3333, 0.6667, 0.4376], ["N", 0.3333, 0.1667, 0.4376], ["N", 0.5, 0.5, 0.4376], ["N", 0.6667, 0.8333, 0.4376], ["N", 0.5, 0.0, 0.4376], ["N", 0.6667, 0.3333, 0.4376], ["N", 0.8333, 0.6667, 0.4376], ["N", 0.8333, 0.1667, 0.4376], ["Ga", 0.0, 0.5, 0.3939], ["Ga", 0.1667, 0.8333, 0.3939], ["Ga", 0.0, 0.0, 0.3939], ["Ga", 0.1667, 0.3333, 0.3939], ["Ga", 0.3333, 0.6667, 0.3939], ["Ga", 0.3333, 0.1667, 0.3939], ["Ga", 0.5, 0.5, 0.3939], ["Ga", 0.6667, 0.8333, 0.3939], ["Ga", 0.5, 0.0, 0.3939], ["Ga", 0.6667, 0.3333, 0.3939], ["Ga", 0.8333, 0.6667, 0.3939], ["Ga", 0.8333, 0.1667, 0.3939], ["N", 0.1667, 0.6667, 0.3797], ["N", 0.3333, 1.0, 0.3797], ["N", 0.1667, 0.1667, 0.3797], ["N", 0.3333, 0.5, 0.3797], ["N", 0.5, 0.8333, 0.3797], ["N", 0.5, 0.3333, 0.3797], ["N", 0.6667, 0.6667, 0.3797], ["N", 0.8333, 1.0, 0.3797], ["N", 0.6667, 0.1667, 0.3797], ["N", 0.8333, 0.5, 0.3797], ["N", 0.0, 0.8333, 0.3797], ["N", 1.0, 0.3333, 0.3797], ["H", 0.3333, 1.0, 0.3569], ["H", 0.1667, 0.1667, 0.3569], ["H", 0.3333, 0.5, 0.3569], ["H", 0.5, 0.8333, 0.3569], ["H", 0.6667, 0.6667, 0.3569], ["H", 0.6667, 0.1667, 0.3569], ["H", 0.8333, 0.5, 0.3569], ["H", 0.0, 0.8333, 0.3569], ["H", 1.0, 0.3333, 0.3569], ["Ga", 0.0015, 0.5, 0.0001], ["Ga", 0.1668, 0.831, 0.9997], ["Ga", 0.0, 0.9973, 0.0001], ["Ga", 0.1685, 0.3363, 0.0006], ["Ga", 0.3353, 0.6693, 0.0001], ["Ga", 0.3318, 0.1677, 0.0076], ["Ga", 0.5016, 0.5021, 0.0009], ["Ga", 0.6686, 0.834, 0.0001], ["Ga", 0.5066, 0.0027, 0.9983], ["Ga", 0.6726, 0.3368, 0.9966], ["Ga", 0.8338, 0.6667, 0.0009], ["Ga", 0.8414, 0.1656, 0.9972], ["N", 0.1686, 0.6673, 0.0143], ["N", 0.3364, 0.0004, 0.0129], ["N", 0.166, 0.167, 0.0159], ["N", 0.337, 0.5041, 0.0148], ["N", 0.5007, 0.8361, 0.0141], ["N", 0.5034, 0.3338, 0.0136], ["N", 0.6675, 0.6675, 0.0147], ["N", 0.8353, 0.9999, 0.0147], ["N", 0.672, 0.1693, 0.0124], ["N", 0.8335, 0.5, 0.0143], ["N", 0.0028, 0.8316, 0.0149], ["N", 0.0008, 0.333, 0.0147], ["Ga", 0.1665, 0.666, 0.0577], ["Ga", 0.334, 0.9979, 0.0581], ["Ga", 0.1645, 0.1666, 0.059], ["Ga", 0.3335, 0.5007, 0.0579], ["Ga", 0.5002, 0.8336, 0.0575], ["Ga", 0.5031, 0.3354, 0.0582], ["Ga", 0.6673, 0.6676, 0.0579], ["Ga", 0.8333, 0.0007, 0.0576], ["Ga", 0.6684, 0.1675, 0.0564], ["Ga", 0.8333, 0.4998, 0.0575], ["Ga", 0.0001, 0.8329, 0.0579], ["Ga", 0.9991, 0.3327, 0.0576], ["N", 0.0, 0.5, 0.0722], ["N", 0.1667, 0.8333, 0.0722], ["N", 0.0, 0.0, 0.0722], ["N", 0.1667, 0.3333, 0.0722], ["N", 0.3333, 0.6667, 0.0722], ["N", 0.3333, 0.1667, 0.0722], ["N", 0.5, 0.5, 0.0722], ["N", 0.6667, 0.8333, 0.0722], ["N", 0.5, 0.0, 0.0722], ["N", 0.6667, 0.3333, 0.0722], ["N", 0.8333, 0.6667, 0.0722], ["N", 0.8333, 0.1667, 0.0722], ["Ga", 0.0, 0.5, 0.1158], ["Ga", 0.1667, 0.8333, 0.1158], ["Ga", 0.0, 0.0, 0.1158], ["Ga", 0.1667, 0.3333, 0.1158], ["Ga", 0.3333, 0.6667, 0.1158], ["Ga", 0.3333, 0.1667, 0.1158], ["Ga", 0.5, 0.5, 0.1158], ["Ga", 0.6667, 0.8333, 0.1158], ["Ga", 0.5, 0.0, 0.1158], ["Ga", 0.6667, 0.3333, 0.1158], ["Ga", 0.8333, 0.6667, 0.1158], ["Ga", 0.8333, 0.1667, 0.1158], ["N", 0.1667, 0.6667, 0.1301], ["N", 0.3333, 1.0, 0.1301], ["N", 0.1667, 0.1667, 0.1301], ["N", 0.3333, 0.5, 0.1301], ["N", 0.5, 0.8333, 0.1301], ["N", 0.5, 0.3333, 0.1301], ["N", 0.6667, 0.6667, 0.1301], ["N", 0.8333, 1.0, 0.1301], ["N", 0.6667, 0.1667, 0.1301], ["N", 0.8333, 0.5, 0.1301], ["N", 0.0, 0.8333, 0.1301], ["N", 1.0, 0.3333, 0.1301], ["Ga", 0.1667, 0.6667, 0.1737], ["Ga", 0.3333, 1.0, 0.1737], ["Ga", 0.1667, 0.1667, 0.1737], ["Ga", 0.3333, 0.5, 0.1737], ["Ga", 0.5, 0.8333, 0.1737], ["Ga", 0.5, 0.3333, 0.1737], ["Ga", 0.6667, 0.6667, 0.1737], ["Ga", 0.8333, 1.0, 0.1737], ["Ga", 0.6667, 0.1667, 0.1737], ["Ga", 0.8333, 0.5, 0.1737], ["Ga", 0.0, 0.8333, 0.1737], ["Ga", 1.0, 0.3333, 0.1737], ["N", 0.0, 0.5, 0.188], ["N", 0.1667, 0.8333, 0.188], ["N", 0.0, 0.0, 0.188], ["N", 0.1667, 0.3333, 0.188], ["N", 0.3333, 0.6667, 0.188], ["N", 0.3333, 0.1667, 0.188], ["N", 0.5, 0.5, 0.188], ["N", 0.6667, 0.8333, 0.188], ["N", 0.5, 0.0, 0.188], ["N", 0.6667, 0.3333, 0.188], ["N", 0.8333, 0.6667, 0.188], ["N", 0.8333, 0.1667, 0.188], ["Ga", 0.0, 0.5, 0.2316], ["Ga", 0.1667, 0.8333, 0.2316], ["Ga", 0.0, 0.0, 0.2316], ["Ga", 0.1667, 0.3333, 0.2316], ["Ga", 0.3333, 0.6667, 0.2316], ["Ga", 0.3333, 0.1667, 0.2316], ["Ga", 0.5, 0.5, 0.2316], ["Ga", 0.6667, 0.8333, 0.2316], ["Ga", 0.5, 0.0, 0.2316], ["Ga", 0.6667, 0.3333, 0.2316], ["Ga", 0.8333, 0.6667, 0.2316], ["Ga", 0.8333, 0.1667, 0.2316], ["N", 0.1667, 0.6667, 0.2459], ["N", 0.3333, 1.0, 0.2459], ["N", 0.1667, 0.1667, 0.2459], ["N", 0.3333, 0.5, 0.2459], ["N", 0.5, 0.8333, 0.2459], ["N", 0.5, 0.3333, 0.2459], ["N", 0.6667, 0.6667, 0.2459], ["N", 0.8333, 1.0, 0.2459], ["N", 0.6667, 0.1667, 0.2459], ["N", 0.8333, 0.5, 0.2459], ["N", 0.0, 0.8333, 0.2459], ["N", 1.0, 0.3333, 0.2459], ["H", 0.3333, 1.0, 0.2686], ["H", 0.1667, 0.1667, 0.2686], ["H", 0.3333, 0.5, 0.2686], ["H", 0.5, 0.8333, 0.2686], ["H", 0.6667, 0.6667, 0.2686], ["H", 0.6667, 0.1667, 0.2686], ["H", 0.8333, 0.5, 0.2686], ["H", 0.0, 0.8333, 0.2686], ["H", 1.0, 0.3333, 0.2686], ["Hf", 0.0033, 0.8301, 0.9362], ["Hf", 0.1029, 0.7874, 0.7583], ["O", 0.7655, 0.933, 0.8984], ["Hf", 0.1409, 0.6494, 0.6895], ["N", 0.9724, 0.0191, 0.7232], ["N", 0.5908, 0.1892, 0.8379], ["N", 0.5033, 0.1789, 0.777], ["N", 0.9172, 0.2626, 0.8413], ["Zr", 0.8222, 0.5368, 0.6966], ["Zr", 0.0029, 0.1598, 0.6859], ["N", 0.287, 0.2933, 0.7166], ["O", 0.0747, 0.9473, 0.7729], ["O", 0.234, 0.2092, 0.7934], ["O", 0.6466, 0.8287, 0.6669], ["O", 0.3309, 0.6684, 0.9583], ["O", 0.7901, 0.7085, 0.7178], ["Hf", 0.6528, 0.8416, 0.8061], ["N", 0.5582, 0.6675, 0.8389], ["O", 0.2433, 0.9904, 0.8286], ["N", 0.8012, 0.366, 0.7253], ["Hf", 0.1013, 0.4269, 0.8723], ["O", 0.551, 0.5382, 0.7823], ["O", 0.0251, 0.7302, 0.8012], ["Zr", 0.0695, 0.1705, 0.934], ["Hf", 0.8542, 0.3357, 0.9355], ["O", 0.7794, 0.5292, 0.785], ["O", 0.0365, 0.2229, 0.7608], ["O", 0.8101, 0.788, 0.8151], ["O", 0.0669, 0.5813, 0.7667], ["N", 0.8044, 0.5124, 0.844], ["Hf", 0.4059, 0.3844, 0.8755], ["O", 0.1607, 0.5105, 0.7199], ["Hf", 0.4126, 0.1799, 0.8194], ["O", 0.3526, 0.1531, 0.6652], ["Zr", 0.9749, 0.8582, 0.697], ["Hf", 0.7081, 0.185, 0.6972], ["O", 0.3522, 0.9908, 0.9077], ["N", 0.5205, 0.5746, 0.9032], ["O", 0.1254, 0.7671, 0.9027], ["N", 0.017, 0.6909, 0.7171], ["O", 0.2987, 0.8358, 0.7684], ["Hf", 0.468, 0.3162, 0.6947], ["N", 0.4509, 0.6474, 0.7246], ["O", 0.9112, 0.4401, 0.8948], ["N", 0.189, 0.3375, 0.9598], ["O", 0.0232, 0.073, 0.8399], ["Zr", 0.5867, 0.7577, 0.8812], ["N", 0.8538, 0.1605, 0.9541], ["Hf", 0.9507, 0.5229, 0.8089], ["O", 0.1717, 0.8352, 0.6659], ["Zr", 0.2899, 0.6334, 0.7603], ["O", 0.8309, 0.6746, 0.9597], ["O", 0.8292, 0.1603, 0.665], ["O", 0.9909, 0.2364, 0.8975], ["O", 0.4453, 0.7074, 0.7911], ["Hf", 0.8249, 0.0322, 0.7489], ["O", 0.6102, 0.4458, 0.7273], ["O", 0.5103, 0.0057, 0.9559], ["Hf", 0.2097, 0.9803, 0.8771], ["Hf", 0.3367, 0.5027, 0.9351], ["Hf", 0.3856, 0.5142, 0.8117], ["O", 0.3349, 0.1816, 0.8661], ["O", 0.8378, 0.6681, 0.9051], ["Zr", 0.0794, 0.2537, 0.8078], ["O", 0.5043, 0.5034, 0.9594], ["O", 0.6964, 0.9718, 0.8429], ["N", 0.0046, 0.0032, 0.6648], ["N", 0.6357, 0.0002, 0.7247], ["N", 0.2043, 0.4597, 0.786], ["O", 0.8514, 0.6882, 0.6653], ["O", 0.7102, 0.826, 0.7619], ["O", 0.2627, 0.3271, 0.9073], ["O", 0.9894, 0.4878, 0.9598], ["Hf", 0.3319, 0.9906, 0.6899], ["O", 0.3269, 0.659, 0.6684], ["Hf", 0.7074, 0.32, 0.8706], ["O", 0.4866, 0.3949, 0.8302], ["O", 0.5961, 0.9854, 0.7869], ["Hf", 0.6875, 0.5763, 0.8197], ["Hf", 0.7288, 0.1554, 0.8134], ["O", 0.8509, 0.0566, 0.7945], ["Hf", 0.5161, 0.827, 0.6955], ["N", 0.8426, 0.3245, 0.7841], ["Hf", 0.6751, 0.9887, 0.9334], ["Hf", 0.4808, 0.0047, 0.7545], ["Hf", 0.6165, 0.6359, 0.7422], ["Hf", 0.0289, 0.9088, 0.8169], ["O", 0.1514, 0.3427, 0.6656], ["N", 0.6816, 0.171, 0.9057], ["N", 0.2407, 0.402, 0.8461], ["Hf", 0.6619, 0.5279, 0.9299], ["O", 0.1951, 0.9792, 0.7226], ["O", 0.0842, 0.0055, 0.9046], ["N", 0.5766, 0.357, 0.8972], ["O", 0.0749, 0.5696, 0.847], ["O", 0.3418, 0.836, 0.7132], ["Zr", 0.5241, 0.1743, 0.9247], ["Hf", 0.6777, 0.356, 0.7607], ["Hf", 0.3139, 0.4736, 0.6948], ["O", 0.2291, 0.5736, 0.9047], ["O", 0.0229, 0.8239, 0.8574], ["Hf", 0.9587, 0.6357, 0.8755], ["O", 0.4836, 0.8321, 0.9057], ["N", 0.9714, 0.5109, 0.6692], ["Hf", 0.1645, 0.137, 0.7478], ["N", 0.0204, 0.9949, 0.9593], ["O", 0.5062, 0.9945, 0.6678], ["N", 0.675, 0.3461, 0.9537], ["O", 0.8901, 0.2049, 0.7185], ["O", 0.4998, 0.1447, 0.7153], ["Hf", 0.8842, 0.0868, 0.8655], ["O", 0.1659, 0.8221, 0.9579], ["Hf", 0.2943, 0.7818, 0.9255], ["O", 0.6599, 0.8456, 0.96], ["O", 0.6613, 0.3339, 0.6704], ["N", 0.4682, 0.4681, 0.6702], ["Hf", 0.9796, 0.3774, 0.7474]]}, "definitions": "The barrier for holes is the channel's valence edge less the insulator's, and that for electrons is the insulator's conduction edge less the channel's. By our own rule, the glass's valence edge passes over one filled level for every 20 anions, which in oxides usually puts it 0.2 to 0.7 eV under the highest, and with nitrogen can put it further. Its conduction edge passes over up to as many empty levels that are spread over fewer than ten atoms.", "run_times": ["r²SCAN and HSE06 on the channel's crystal (4 atoms): 11 s on 16 vCPUs (Intel Xeon).", "melt, quench and vibrations of the glass with PET-MAD, 6 runs (96 atoms): 1,686 to 1,730 s each on 4 vCPUs (AMD EPYC).", "r²SCAN relaxation of the glass in the DFT code, 6 runs (96 atoms): 181 to 949 s each on 16 vCPUs (AMD EPYC, Intel Xeon).", "levels of the glass in the DFT code, once with HSE06 and twice with dielectric-dependent PBE0, 6 runs (96 atoms): 407 to 654 s each on 16 vCPUs (AMD EPYC, Intel Xeon).", "melt and quench of the insulator on the channel with PET-MAD, 10 runs (285 atoms): 857 to 1,638 s each on 16 vCPUs (AMD EPYC, Intel Xeon).", "r²SCAN relaxation of the stack in the DFT code, 10 runs (375 atoms): 457 to 1,540 s each on 16 vCPUs (Intel Xeon)."]}